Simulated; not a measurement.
{"material": "amorphous Si₅₃Mg₄₇ oxynitride with 43% N", "nominal_atomic_percent": {"Mg": 20.8, "N": 23.97, "O": 31.77, "Si": 23.46}, "how_its_cells_were_made": "The learned potential PET-MAD-S 1.6 cooled 6 melts of about 100 atoms (starting temperature 3500 to 4100 K) at 77 to 91 K/ps, with its pressure corrected to DFT's, to 45% of their starting temperature, and then to 300 K in a few ps. VASP, in r²SCAN+rVV10 without spin, then relaxed each glass's atoms and volume at 0 K. Springs kept the hot anions from pairing. So fast a quench leaves more disorder than a real glass has, and the composition may really crystallise or unmix.", "cell": "Number 2 of 6. One cell's values scatter about the glass's.", "atoms_in_the_cell": {"Mg": 21, "N": 24, "O": 33, "Si": 24}, "structure": {"method": "A learned potential's quench, last relaxed in r²SCAN+rVV10 by our DFT code.", "cubic_cell_side_angstrom": 10.541, "positions_angstrom": {"Mg": [[6.68, 1.25, 6.79], [1.03, 6.88, 3.98], [0.24, 5.18, 7.25], [4.25, 6.29, 2.41], [2.78, 0.76, 1.16], [8.07, 6.06, 9.22], [6.9, 6.93, 4.15], [6.24, 2.02, 0.32], [5.22, 4.77, 8.17], [7.82, 9.08, 9.59], [0.16, 0.64, 10.47], [6.38, 1.66, 3.81], [3.7, 3.01, 2.69], [2.6, 7.33, 7.4], [3.38, 2.42, 6.63], [0.23, 8.76, 8.56], [7.69, 10.13, 1.82], [8.7, 10.1, 4.85], [1.19, 9.29, 5.85], [9.65, 4.88, 2.96], [2.31, 8.7, 0.92]], "N": [[0.21, 10.46, 4.18], [3.52, 4.58, 1.41], [1.4, 3.47, 7.45], [2.25, 7.54, 5.42], [0.92, 5.2, 0.29], [6.24, 5.78, 2.0], [1.11, 2.46, 5.04], [9.35, 3.66, 6.42], [2.86, 7.21, 10.19], [2.93, 1.37, 8.29], [9.51, 10.19, 9.22], [8.0, 10.24, 6.87], [8.23, 7.26, 0.47], [4.16, 9.76, 1.24], [4.3, 9.37, 9.02], [4.83, 6.28, 4.67], [7.13, 2.82, 2.12], [9.55, 1.02, 1.66], [5.69, 7.79, 10.41], [6.43, 8.44, 2.47], [6.65, 0.0, 0.03], [0.86, 2.5, 10.12], [9.47, 4.44, 9.09], [7.8, 4.91, 4.07]], "O": [[4.92, 0.07, 3.7], [0.91, 6.67, 8.38], [1.14, 4.15, 2.75], [10.09, 8.54, 6.66], [1.23, 10.05, 1.79], [3.16, 3.82, 9.33], [9.41, 9.05, 2.09], [10.33, 1.16, 7.05], [0.56, 5.19, 4.99], [1.96, 10.25, 10.08], [2.2, 6.54, 2.42], [2.63, 0.17, 5.19], [10.08, 6.69, 2.6], [4.38, 6.62, 8.1], [9.32, 2.92, 3.72], [5.58, 3.82, 9.99], [7.21, 2.5, 5.39], [7.67, 0.36, 3.55], [0.33, 7.78, 0.18], [2.44, 1.56, 2.99], [4.89, 1.13, 6.02], [3.86, 8.25, 3.32], [4.62, 3.99, 6.44], [3.06, 4.13, 4.42], [5.33, 3.75, 3.74], [1.99, 9.27, 7.7], [7.18, 4.66, 7.9], [4.57, 8.93, 5.69], [4.2, 2.17, 0.85], [9.48, 3.69, 1.25], [8.07, 2.03, 8.2], [8.06, 7.69, 8.11], [7.94, 8.11, 5.29]], "Si": [[8.44, 8.53, 6.77], [9.04, 0.56, 7.93], [2.0, 2.69, 8.86], [4.55, 4.66, 4.98], [6.71, 4.38, 2.81], [9.64, 7.59, 1.33], [2.85, 10.28, 8.71], [1.43, 3.99, 4.37], [10.43, 3.87, 10.39], [8.82, 2.42, 2.18], [4.27, 10.44, 5.21], [4.31, 7.61, 9.4], [8.45, 3.67, 7.97], [3.81, 7.65, 4.88], [1.53, 1.02, 4.21], [1.96, 5.13, 1.64], [4.96, 9.28, 2.63], [6.66, 7.24, 1.22], [10.37, 10.35, 2.51], [8.35, 3.54, 4.97], [1.34, 6.6, 9.97], [0.27, 2.62, 6.54], [4.11, 3.66, 0.11], [5.26, 9.61, 10.47]]}}, "density": {"method": "The volume that VASP's r²SCAN+rVV10 gave after the learned potential's quench.", "known_error": "It was 4% from the measured density (root mean square) in 45 oxide glasses and dense films.", "g_per_cm3": 2.9}, "thermal_conductivity": {"method": "Calculated by the harmonic theory of Allen and Feldman, in r²SCAN+rVV10 without spin, by our plane-wave PAW DFT code. That relaxed the cell's atoms again at its volume, to 0.003 eV/Å, and found its force constants by perturbation theory, at 500 eV and Γ. They were interpolated to 4×4×4 wavevectors, with the long-ranged forces of the Born charges. A mode's diffusivity sums its couplings to the others by the heat flux, and we gave that sum's delta function a Gaussian's standard deviation of 1.4 meV, which is four spacings of the lower half of the modes. The modes have Bose–Einstein statistics, and the structure is frozen at every temperature. Anharmonicity, the long free paths of sound waves, any electrons' heat and a film's interfaces are left out.", "known_error": "It usually reads low, and it failed its check on films. For about 55 bulk oxide glasses at room temperature, it gave a median 0.8 of the measured value, and 0.65 to 1.1 for eight in ten. About a quarter of those were measured as diffusivities, which we multiplied by our own heat capacities. For 19 oxide and nitride films the median was 0.8 too, but that range was 0.5 to 1.6, and it predicted the changes between one laboratory's films no better than assuming none. In–Zn and In–Ga–Zn oxides read 0.45 to 0.75, and no oxide of Hf or Zr could be checked. Other temperatures are nearly unchecked, and the cold values can be much lower still, as Si₃N₄'s was at 100 K.", "at_300_k_w_per_m_k": 1.16, "along_x_y_and_z_at_300_k_w_per_m_k": [1.18, 1.14, 1.14], "by_temperature_w_per_m_k": {"100 K": 0.484, "150 K": 0.742, "200 K": 0.927, "250 K": 1.06, "300 K": 1.16, "400 K": 1.28, "500 K": 1.36, "600 K": 1.4}}, "dielectric_response": {"method": "Perturbation theory in r²SCAN+rVV10 by our DFT code, on a shifted 2×2×2 mesh, with the ions' part from the harmonic modes at Γ. One soft mode can dominate that part in a cell.", "known_error": "These weren't themselves checked against measurements. In 356 oxide cells both constants were a median 2% above those of a method in VASP, whose static constant erred by about 25% against measured oxides. That one was 1.6 to 1.8 times too high for five of nine films with much La or Zr, and only 0.4 to 0.6 of the four highest measured constants, those of Nb₂O₅, SrTa₂O₆, LaLuO₃ and a bismuth borate.", "electronic_dielectric_constant": 3.19, "static_dielectric_constant": 8.38, "mean_born_charges_e": {"Mg": 2.04, "N": -2.22, "O": -1.9, "Si": 3.05}}, "run_times": ["r²SCAN+rVV10 relaxation, perturbation theory with a field and Allen–Feldman sums in our DFT code (102 atoms): 389 s on 16 vCPUs (AMD EPYC)."]}